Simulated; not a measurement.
{"material": "amorphous SiO₂/largely crystalline HfO₂ with an oxide layer of 75% Lu and 25% Ti", "family": "dipole layers between amorphous silica and largely crystalline hafnia", "design": {"dopant": "Lu", "codopant": "Ti", "share": 25}, "added_cations_1e14_per_cm2": {"Lu": 5.44, "Ti": 1.81}, "method": "Learned potentials made this structure. NEP89 quenched the two films, and PET-MAD relaxed them, and then, with every mass set to 25 u, melted the middle of the stack at 5000 K, held it at 3200 K for 4.5 ps, cooled it to 1400 K in 9 ps and then to 100 K, and relaxed it. r²SCAN at 500 eV (PAW, Γ point, dipole correction) then relaxed it for up to 12 steps, towards 0.12 eV/Å. Atoms tagged 0 stayed where the potentials put them, and those tagged 2 moved as one body. The undoped stacks' and crystalline oxides' values were calculated beforehand in the DFT code, with the same PAW files. A threshold shift is the vacuum step of a blank, which is the same stack with a layer of HfO₂, less this stack's.", "check_against_measurements": "This method missed its check: for six elements, differences between mean shifts were 0.32 V off, where 0.25 was allowed and predicting no change gives 0.44. That supports a large change's direction, and not its size. The other quantities are unchecked. No measured shift was compared for Lu. Measured with Ti alone, in other stacks: about +0.25 V for 1 nm of its oxide (Maeng et al., Applied Physics Letters 96, 082905, 2010).", "limits": "There is no silicon channel, gate metal or fixed charge, and the layer was put at the interface by hand. The potentials have no explicit long-range electrostatics. PET-MAD's energies favour large dipoles more than r²SCAN's do, so it probably exaggerates differences between layers. The slab's free faces can set its gap. The melt's height is fixed by an assumed volume for each oxide, which the added thickness mostly repeats.", "note": "This is one small glass. Its step scatters from glass to glass by 0.6 to 1.2 V, depending on the layer, so only the mean of many is a prediction. A state's shares are as the DFT code divides it among the atoms, and another division would give other shares.", "zero_of_the_shifts": "The blank only adds HfO₂ to HfO₂, which should shift nothing, yet its vacuum step lies 0.26 ± 0.05 V from that of the stack with no layer, for an unknown cause. So the zero of these shifts is unsure by about that much, and those from the blank were mostly more negative than the measured ones. This layer's mean shift is negative from the blank and positive from the stack with no layer, so the calculation doesn't show which way it moves a threshold.", "threshold_shift_of_all_cells_V": {"mean": -0.221, "standard_error": 0.071, "cells": 128, "mean_from_the_stack_with_no_layer": 0.044}, "r2SCAN": {"vacuum_step_hafnia_less_silica_eV": -1.092, "slab_gap_eV": 4.071, "highest_filled_state_shares": {"O": 0.95, "Si": 0.0, "Hf": 0.05, "Lu": 0.0, "Ti": 0.0}, "lowest_empty_state_shares": {"O": 0.23, "Si": 0.01, "Hf": 0.05, "Lu": 0.02, "Ti": 0.7}, "threshold_shift_V": -0.552, "largest_force_left_eV_per_angstrom": 0.102, "dopants": {"Lu": {"effective_coordination_number": 5.12, "oxygen_bond_angstrom": 2.19, "share_of_its_oxygens_on_Si": 0.32, "share_of_its_oxygens_on_Hf": 0.71}, "Ti": {"effective_coordination_number": 4.09, "oxygen_bond_angstrom": 1.833, "share_of_its_oxygens_on_Si": 0.11, "share_of_its_oxygens_on_Hf": 0.67}}, "Si_O_Si_bridges": 43, "oxygens_on_one_Si": 10, "O_O_bonds": 0}, "structure_from_the_learned_potentials": {"cell_angstrom": [10.5, 10.5, 29.0], "elements": "O Si Si O O Si Si O O Si O O Si O O O O O Si O O O O O O O O O Si O O Si O O O Si Si O O O Si O O O Si O O Si O O Si Si Si O Si O O O O Si O O Si Si Si O Si Si O O O O O O Hf O Hf Hf O O O O Hf Hf O Hf O O O O O O Hf Hf O O Hf Hf O O Hf O O Hf Hf O O O O Hf Hf O O Hf O O Hf O O O O O Hf O O Hf O Hf O Hf O O O O Hf O O O Hf O O O O Hf Lu O O O O O Ti Lu O Lu O Lu Lu O O O Ti O O O Lu", "tags": "011101000001011010001111010101010000000011110111101000111001010111011001112211222121221112221211221122122221111211211122121212111222221211221121111111111111111111111", "positions_angstrom": [[0.079, 10.281, 7.726], [6.42, 2.337, 11.791], [7.25, 5.908, 11.095], [1.108, 3.65, 9.895], [1.404, 2.57, 7.522], [7.076, 3.424, 9.194], [5.028, 10.358, 7.09], [2.867, 2.865, 5.412], [10.083, 4.404, 7.746], [9.795, 4.608, 6.134], [2.537, 8.238, 8.494], [8.571, 2.956, 9.638], [1.362, 2.436, 5.901], [8.836, 9.198, 11.739], [3.589, 10.318, 10.896], [9.0, 10.304, 5.567], [3.524, 6.676, 12.289], [5.268, 10.115, 8.669], [1.043, 3.939, 8.322], [8.203, 4.44, 5.783], [8.359, 9.35, 9.184], [8.454, 5.767, 12.198], [10.13, 2.723, 11.84], [0.251, 8.695, 10.04], [4.459, 1.349, 6.787], [1.05, 10.083, 11.998], [0.972, 0.906, 5.51], [4.436, 7.984, 10.172], [0.024, 10.211, 6.088], [1.496, 4.405, 12.431], [4.045, 9.175, 6.557], [2.491, 0.387, 12.014], [6.815, 3.069, 7.566], [0.403, 8.743, 5.567], [2.076, 5.134, 7.927], [9.358, 0.05, 8.778], [3.682, 5.298, 8.149], [0.218, 3.483, 5.374], [10.279, 6.094, 5.684], [7.656, 1.917, 5.447], [3.544, 6.719, 10.669], [4.966, 0.142, 15.204], [7.525, 7.335, 10.379], [2.165, 1.922, 11.638], [0.621, 7.326, 6.307], [3.98, 5.452, 9.739], [3.021, 0.109, 13.502], [4.814, 9.555, 10.153], [6.274, 9.585, 11.012], [2.228, 7.192, 6.097], [10.497, 8.949, 11.61], [4.264, 2.882, 6.258], [7.805, 0.562, 6.312], [8.265, 0.832, 7.857], [9.096, 2.014, 10.841], [6.043, 2.647, 10.201], [7.05, 4.961, 9.769], [6.435, 10.212, 6.308], [4.238, 3.925, 7.515], [5.335, 6.772, 13.335], [4.31, 6.599, 7.395], [1.878, 6.812, 10.37], [3.308, 7.849, 7.106], [1.164, 3.198, 11.474], [1.173, 7.716, 9.171], [9.891, 0.82, 10.074], [7.058, 3.302, 5.995], [7.713, 8.89, 10.553], [0.014, 7.649, 12.575], [5.545, 3.432, 5.378], [0.199, 7.421, 7.892], [7.066, 6.901, 18.996], [1.659, 6.268, 18.088], [4.605, 5.837, 14.471], [4.264, 3.766, 22.1], [0.382, 3.769, 23.575], [3.295, 10.386, 18.424], [3.789, 1.669, 15.849], [5.679, 5.521, 21.618], [3.149, 5.516, 21.812], [2.823, 0.265, 23.623], [5.825, 6.156, 11.879], [6.927, 2.015, 23.201], [3.492, 7.206, 18.277], [8.401, 5.517, 21.813], [6.928, 9.015, 23.201], [9.443, 3.628, 15.444], [1.524, 0.528, 19.142], [3.105, 7.671, 16.364], [8.073, 7.265, 23.625], [5.632, 3.769, 23.573], [5.676, 2.019, 21.615], [3.393, 9.194, 14.937], [1.678, 9.014, 23.202], [4.532, 3.752, 19.997], [4.673, 8.913, 18.041], [1.678, 5.515, 23.203], [4.265, 7.267, 22.102], [10.479, 8.498, 17.55], [2.717, 10.411, 16.437], [1.678, 2.016, 23.201], [0.382, 0.269, 23.574], [6.977, 0.514, 19.825], [9.515, 3.766, 22.101], [9.514, 7.268, 22.101], [0.381, 7.271, 23.577], [0.427, 2.02, 21.617], [9.939, 7.287, 19.873], [9.626, 0.225, 19.884], [5.612, 2.086, 19.355], [5.824, 5.385, 19.545], [3.15, 9.015, 21.813], [9.481, 1.862, 17.894], [0.226, 5.422, 19.302], [8.073, 0.265, 23.624], [4.154, 1.702, 17.837], [1.045, 7.334, 16.197], [1.287, 5.535, 15.283], [2.823, 7.263, 23.625], [3.15, 2.018, 21.812], [2.312, 8.642, 19.158], [8.4, 9.017, 21.813], [8.636, 7.793, 13.726], [2.824, 3.766, 23.626], [2.029, 2.559, 15.502], [9.514, 0.267, 22.1], [4.445, 0.36, 20.003], [0.776, 3.824, 16.186], [7.04, 4.9, 16.005], [4.263, 0.267, 22.1], [5.631, 0.271, 23.574], [0.429, 5.521, 21.618], [8.4, 2.018, 21.811], [5.631, 7.27, 23.576], [0.408, 9.111, 19.441], [0.428, 9.02, 21.617], [9.489, 7.176, 15.406], [7.792, 9.339, 17.962], [6.928, 5.515, 23.202], [5.678, 9.02, 21.618], [4.562, 7.105, 20.005], [6.928, 6.76, 14.022], [8.074, 3.765, 23.625], [0.275, 2.077, 19.387], [6.092, 10.227, 13.486], [1.647, 8.208, 14.495], [9.767, 3.77, 20.037], [1.071, 3.597, 18.23], [4.919, 8.362, 13.645], [4.75, 5.602, 17.712], [5.232, 4.997, 15.969], [8.036, 4.604, 14.0], [5.369, 1.415, 12.519], [8.554, 7.385, 17.493], [9.477, 5.403, 17.774], [8.169, 3.563, 17.359], [1.635, 6.292, 13.176], [6.906, 1.74, 17.641], [7.899, 9.459, 14.217], [6.948, 3.809, 19.123], [8.096, 0.556, 18.424], [6.836, 3.591, 12.712], [7.838, 1.435, 11.672], [4.869, 3.324, 15.679], [6.19, 8.878, 19.508]]}, "structure_after_r2SCAN": {"cell_angstrom": [10.5, 10.5, 29.0], "elements": "O Si Si O O Si Si O O Si O O Si O O O O O Si O O O O O O O O O Si O O Si O O O Si Si O O O Si O O O Si O O Si O O Si Si Si O Si O O O O Si O O Si Si Si O Si Si O O O O O O Hf O Hf Hf O O O O Hf Hf O Hf O O O O O O Hf Hf O O Hf Hf O O Hf O O Hf Hf O O O O Hf Hf O O Hf O O Hf O O O O O Hf O O Hf O Hf O Hf O O O O Hf O O O Hf O O O O Hf Lu O O O O O Ti Lu O Lu O Lu Lu O O O Ti O O O Lu", "tags": "011101000001011010001111010101010000000011110111101000111001010111011001112211222121221112221211221122122221111211211122121212111222221211221121111111111111111111111", "positions_angstrom": [[0.079, 10.281, 7.726], [6.406, 2.281, 11.774], [7.27, 5.865, 10.981], [1.084, 3.614, 9.877], [1.404, 2.57, 7.522], [7.076, 3.378, 9.18], [5.028, 10.358, 7.09], [2.867, 2.865, 5.412], [10.083, 4.404, 7.746], [9.795, 4.608, 6.134], [2.537, 8.238, 8.494], [8.565, 2.916, 9.65], [1.362, 2.436, 5.901], [8.828, 9.188, 11.674], [3.591, 10.231, 10.904], [9.0, 10.304, 5.567], [3.563, 6.61, 12.23], [5.268, 10.115, 8.669], [1.043, 3.939, 8.322], [8.203, 4.44, 5.783], [8.364, 9.331, 9.132], [8.491, 5.717, 12.056], [10.134, 2.69, 11.836], [0.272, 8.718, 10.0], [4.459, 1.349, 6.787], [1.064, 10.011, 12.022], [0.972, 0.906, 5.51], [4.468, 7.945, 10.109], [0.024, 10.211, 6.088], [1.609, 4.271, 12.38], [4.045, 9.175, 6.557], [2.499, 0.325, 12.005], [6.815, 3.069, 7.566], [0.403, 8.743, 5.567], [2.076, 5.134, 7.927], [9.358, 0.05, 8.778], [3.682, 5.298, 8.149], [0.218, 3.483, 5.374], [10.279, 6.094, 5.684], [7.656, 1.917, 5.447], [3.581, 6.694, 10.624], [4.992, -0.146, 15.107], [7.529, 7.312, 10.3], [2.157, 1.823, 11.536], [0.621, 7.326, 6.307], [3.988, 5.409, 9.727], [3.039, 0.111, 13.504], [4.823, 9.52, 10.135], [6.285, 9.546, 10.977], [2.228, 7.192, 6.097], [10.485, 8.935, 11.566], [4.264, 2.882, 6.258], [7.805, 0.562, 6.312], [8.265, 0.832, 7.857], [9.086, 1.978, 10.852], [6.043, 2.595, 10.181], [7.061, 4.933, 9.661], [6.435, 10.212, 6.308], [4.238, 3.925, 7.515], [5.352, 6.622, 13.21], [4.31, 6.599, 7.395], [1.895, 6.803, 10.364], [3.308, 7.849, 7.106], [1.177, 3.107, 11.428], [1.179, 7.71, 9.162], [9.894, 0.791, 10.086], [7.058, 3.302, 5.995], [7.716, 8.861, 10.493], [-0.034, 7.572, 12.425], [5.545, 3.432, 5.378], [0.199, 7.421, 7.892], [7.034, 6.558, 18.71], [1.641, 5.926, 17.754], [4.626, 5.639, 14.297], [4.263, 3.41, 21.783], [0.381, 3.413, 23.258], [3.285, 10.081, 18.132], [3.715, 1.401, 15.516], [5.679, 5.165, 21.3], [3.149, 5.16, 21.495], [2.823, -0.091, 23.306], [5.835, 6.068, 11.734], [6.927, 1.659, 22.884], [3.476, 6.873, 17.974], [8.4, 5.161, 21.496], [6.928, 8.659, 22.884], [9.473, 3.366, 15.226], [1.524, 0.181, 18.9], [3.1, 7.367, 16.069], [8.072, 6.909, 23.307], [5.632, 3.413, 23.256], [5.676, 1.663, 21.298], [3.426, 8.942, 14.777], [1.678, 8.658, 22.885], [4.512, 3.4, 19.68], [4.644, 8.583, 17.714], [1.678, 5.159, 22.886], [4.264, 6.91, 21.785], [10.439, 8.211, 17.275], [2.649, 10.154, 16.192], [1.678, 1.659, 22.884], [0.382, -0.087, 23.257], [6.982, 0.179, 19.502], [9.515, 3.41, 21.784], [9.514, 6.912, 21.784], [0.381, 6.915, 23.26], [0.427, 1.664, 21.3], [9.926, 6.935, 19.552], [9.611, -0.125, 19.574], [5.599, 1.747, 19.021], [5.8, 5.038, 19.237], [3.15, 8.659, 21.496], [9.488, 1.507, 17.593], [0.246, 5.062, 19.028], [8.073, -0.091, 23.306], [4.135, 1.392, 17.533], [1.034, 7.109, 15.935], [1.239, 5.348, 14.988], [2.822, 6.907, 23.308], [3.149, 1.662, 21.494], [2.296, 8.304, 18.835], [8.399, 8.661, 21.496], [8.62, 7.642, 13.565], [2.824, 3.409, 23.309], [1.986, 2.375, 15.269], [9.513, -0.089, 21.782], [4.47, 0.004, 19.689], [0.78, 3.657, 15.96], [7.066, 4.624, 15.809], [4.263, -0.089, 21.783], [5.631, -0.086, 23.256], [0.429, 5.165, 21.301], [8.4, 1.661, 21.494], [5.631, 6.913, 23.259], [0.409, 8.789, 19.155], [0.428, 8.663, 21.3], [9.459, 6.832, 15.152], [7.754, 8.984, 17.645], [6.928, 5.159, 22.885], [5.678, 8.663, 21.301], [4.532, 6.756, 19.695], [6.927, 6.605, 13.902], [8.074, 3.409, 23.308], [0.275, 1.736, 19.083], [6.167, 10.097, 13.422], [1.629, 8.066, 14.282], [9.742, 3.418, 19.72], [1.105, 3.274, 17.995], [4.984, 8.223, 13.498], [4.717, 5.262, 17.423], [5.253, 4.68, 15.71], [8.151, 4.502, 13.885], [5.384, 1.351, 12.533], [8.56, 7.017, 17.276], [9.506, 5.041, 17.494], [8.182, 3.207, 17.105], [1.603, 6.218, 12.942], [6.904, 1.405, 17.319], [7.94, 9.29, 14.168], [6.932, 3.468, 18.837], [8.089, 0.203, 18.098], [6.847, 3.568, 12.627], [7.829, 1.382, 11.668], [4.856, 3.02, 15.383], [6.161, 8.56, 19.178]]}, "run_times": ["melt and quench of 2 cells with the learned potential PET-MAD, 64 runs (165 atoms): 2,186 to 5,502 s each on 4 vCPUs (AMD EPYC, Intel Xeon).", "r²SCAN relaxation, 128 runs (165 atoms): 105 to 862 s each on 16 vCPUs (AMD EPYC, Intel Xeon).", "HSE06 single point, 4 runs (165 atoms): 472 to 562 s each on 16 vCPUs (AMD EPYC)."]}